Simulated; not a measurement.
{"series": "Guests making the same hops into vacancies of amorphous Ni₅₀Ta₅₀, in which only the guest changes", "guest": "Pt", "host": "amorphous Ni₅₀Ta₅₀", "what": "One Pt atom on a site of Ni or Ta, hopping into a vacancy of that site's element beside it. A real glass needn't diffuse by vacancies, which can close up, above all when it's warm.", "method": "Plane-wave PAW DFT in our DFT code, in neutral cells at the host's own lattice, with a Gaussian smearing of 0.1 eV and no vibrational terms. r²SCAN relaxed the atoms to about 0.025 eV/Å, and ran climbing-image elastic bands to 0.06, at the one k-point (¼, ¼, ¼) and without the program's default test that a top has only one unstable direction. Its energies are single points with a search for lower electronic states, on a shifted 2×2×2 mesh, with a smooth cutoff centred on 570 eV, and are extrapolated to no smearing. PBEsol and RPBE have the same structures, scaled to the host's volume in that functional, with no relaxation or search of their own, so a very low barrier can come out negative. They start from r²SCAN's state, or for a foreign guest from V to Ni afresh, with a moment on it.", "search": "The learned potential PET-MAD-S 1.6 tried 96 random vacancies, each with up to three of its nearest like atoms. 76 stayed open at both ends of a hop with a barrier, and each took its easiest such hop. r²SCAN ran 12 of them for the host's own atom, and these are among those that it confirmed. So they aren't a fair sample of all its sites, and probably favour that atom over a guest. A guest starts from that atom's band. The potential also relaxed three bowed paths for it, and r²SCAN ran the lowest that went another way, if that was about as low. Other neighbours' hops, and the vacancy's way back round the guest, weren't tried.", "definitions": "The substitution energy is that of exchanging a host atom for the guest, with both elements as reservoirs. It and the binding count from any lower state to which the host relaxed once its atom was put back (host_settled_by_eV). A vacancy's formation energy is against its own element too. The binding is positive where the guest makes the vacancy cheaper to form. The barrier is the path's top over its start. The activation over the host's own atom is the guest's barrier, less that atom's on the same hop and less the binding. An element's reference is its crystal, relaxed in each functional: face-centred cubic Pt; face-centred cubic Ni (μB an atom: 0.7 in r²SCAN, 0.6 in PBEsol, 0.7 in RPBE); body-centred cubic Ta. A rate is (kT/h) exp(−barrier/kT), with that prefactor assumed, for a guest that is already at the start. It ignores the hop back, and so is no rate of diffusion. Neighbours lie within 0.45 Å of the sum of the two covalent radii. Charges and volumes are Bader's, and are null where the program warned of unstable basins at or beside the guest, and for Be, whose charges proved erratic. Moments are Hirshfeld's, and in a host that is otherwise no magnet a small one on the cell alone may be an artefact. atoms_near lists those within 3.6 Å of the guest, by their x, y and z from it in Å. band is at the one k-point, and gives each image's distance of the guest from its start in Å, and its energy in eV. Of the other bands, an unfinished one was usually stopped as too high, so its top is no saddle, and one to no well ends under 0.05 eV below its top. band's_warnings are the program's own codes. estimated_change_at_a_relaxed_volume_eV comes from the pressures and the bulk modulus, and isn't included in any value.", "lab_check": "This missed its check. In 14 cases in glasses of metals alone, changes between guests in the main method's mean activation over the host's own atom were set against those in measured activation energies of diffusion (Hahn et al., 1987; Dörner and Mehrer, 1991; Sharma et al., 1994; Faupel et al., 2003). They were off by a mean of 0.28 eV, or 99% of their measured size, and 3 of the 6 over 0.3 eV had the right sign. No barrier, binding, substitution energy or vacancy's energy was checked by itself.", "known_errors": "Sites differ, and one guest's barriers in one host scatter by a median 60% of their mean. A missed path leaves a barrier too high. Twice as many bowed paths from another seed moved 48 barriers by a mean of 0.000 eV (0.0% of their mean size). Going from the one k-point to the mesh moved 1309 barriers of voids and vacancies by a mean of 0.05 eV (5% of their mean size), and a 3×3×3 mesh then moved 16 voids' barriers by a mean of 0.02 eV (1% of their mean size). VASP's r²SCAN, on the same structures, differed from 23 barriers by a mean of 0.005 eV (0.5% of their mean size). The test of a top's order left 13 voids' barriers unchanged, 12 of them in metallic glasses. Three more, in trial cells of nitrides, gave no comparison, as the repeat found a lower start. No larger cell was tried.", "the_host": {"cells": "3 periodic cells with no surface, chosen from four or five for a low energy and no strong Bragg peak, though so small a cell can be partly ordered or demixed. Learned potentials quenched them from the melt (NEP89, under 1 GPa, at about 2 and 8 K/ps). The learned PET-MAD-S 1.6 annealed each briefly and kept whichever of 450 or more local disturbances, swaps of unlike atoms among them, lowered it, and r²SCAN relaxed it to about zero stress. Such a glass can still settle further, and a deposited film can be more porous, less pure or crystalline.", "atoms_in_a_cell": {"Ni": 50, "Ta": 50}, "in_r²SCAN_without_spin": {"density_g_cm3": 13.91, "one_cell's_rough_bulk_modulus_GPa": 230, "states_at_the_Fermi_level_per_eV_and_atom": 0.83, "mean_Bader_charges_e": {"Ni": -0.81, "Ta": 0.81}}}, "over_the_hops": {"on_Ni_sites": {"substitution_energy_eV": {"count": 2, "mean": {"r²SCAN": -0.65, "PBEsol": -0.53, "RPBE": -0.57}, "r²SCAN's_range": [-0.65, -0.65], "r²SCAN's_standard_error": 0.0, "methods'_agreement_beyond_0.05_eV": {"on_each_member's_sign": {"agree": 2, "disagree": 0}, "on_each_pair's_order": {"agree": 0, "disagree": 0, "too_close_to_tell": 1}}}, "binding_to_the_vacancy_eV": {"count": 2, "mean": {"r²SCAN": 0.29, "PBEsol": 0.26, "RPBE": 0.27}, "r²SCAN's_range": [0.22, 0.37], "r²SCAN's_standard_error": 0.07, "methods'_agreement_beyond_0.05_eV": {"on_each_member's_sign": {"agree": 2, "disagree": 0}, "on_each_pair's_order": {"agree": 1, "disagree": 0}}}, "barrier_eV": {"count": 2, "mean": {"r²SCAN": 1.79, "PBEsol": 1.74, "RPBE": 1.6}, "r²SCAN's_range": [0.97, 2.6], "r²SCAN's_standard_error": 0.81, "methods'_agreement_beyond_0.05_eV": {"on_each_member's_sign": {"agree": 2, "disagree": 0}, "on_each_pair's_order": {"agree": 1, "disagree": 0}}}, "activation_over_the_host's_own_atom_eV": {"count": 2, "mean": {"r²SCAN": -0.03, "PBEsol": -0.01, "RPBE": -0.02}, "r²SCAN's_range": [-0.32, 0.26], "r²SCAN's_standard_error": 0.29, "methods'_agreement_beyond_0.05_eV": {"on_each_member's_sign": {"agree": 2, "disagree": 0}, "on_each_pair's_order": {"agree": 1, "disagree": 0}}}}, "on_Ta_sites": {"substitution_energy_eV": {"count": 2, "mean": {"r²SCAN": -1.23, "PBEsol": -1.19, "RPBE": -1.13}, "r²SCAN's_range": [-1.4, -1.05], "r²SCAN's_standard_error": 0.18, "methods'_agreement_beyond_0.05_eV": {"on_each_member's_sign": {"agree": 2, "disagree": 0}, "on_each_pair's_order": {"agree": 1, "disagree": 0}}}, "binding_to_the_vacancy_eV": {"count": 2, "mean": {"r²SCAN": -0.26, "PBEsol": -0.27, "RPBE": -0.2}, "r²SCAN's_range": [-0.36, -0.16], "r²SCAN's_standard_error": 0.1, "methods'_agreement_beyond_0.05_eV": {"on_each_member's_sign": {"agree": 2, "disagree": 0}, "on_each_pair's_order": {"agree": 1, "disagree": 0}}}, "barrier_eV": {"count": 2, "mean": {"r²SCAN": 0.66, "PBEsol": 0.63, "RPBE": 0.61}, "r²SCAN's_range": [0.58, 0.74], "r²SCAN's_standard_error": 0.08, "methods'_agreement_beyond_0.05_eV": {"on_each_member's_sign": {"agree": 2, "disagree": 0}, "on_each_pair's_order": {"agree": 1, "disagree": 0}}}, "activation_over_the_host's_own_atom_eV": {"count": 2, "mean": {"r²SCAN": 0.72, "PBEsol": 0.76, "RPBE": 0.59}, "r²SCAN's_range": [0.48, 0.95], "r²SCAN's_standard_error": 0.23, "methods'_agreement_beyond_0.05_eV": {"on_each_member's_sign": {"agree": 2, "disagree": 0}, "on_each_pair's_order": {"agree": 1, "disagree": 0}}}}}, "hops": [{"hop": 1, "cell": 1, "between_sites_of": "Ni", "barrier_eV": {"r²SCAN": 0.97, "PBEsol": 0.88, "RPBE": 0.9}, "end_over_start_eV": {"r²SCAN": 0.51, "PBEsol": 0.47, "RPBE": 0.46}, "substitution_energy_eV": {"r²SCAN": -0.65, "PBEsol": -0.52, "RPBE": -0.59}, "binding_to_the_vacancy_eV": {"r²SCAN": 0.37, "PBEsol": 0.34, "RPBE": 0.32}, "activation_over_the_host's_own_atom_eV": {"r²SCAN": -0.32, "PBEsol": -0.32, "RPBE": -0.25}, "barrier_of_the_host's_own_atom_eV": {"r²SCAN": 0.93, "PBEsol": 0.86, "RPBE": 0.83}, "vacancy's_formation_energy_with_no_guest_eV": {"r²SCAN": 1.58, "PBEsol": 1.68, "RPBE": 1.55}, "log10_of_the_hop's_rate_per_s": {"100 °C": {"r²SCAN": -0.3, "PBEsol": 1.1, "RPBE": 0.8, "spread": 1.4}, "400 °C": {"r²SCAN": 5.8, "PBEsol": 6.6, "RPBE": 6.4, "spread": 0.8}}, "in_r²SCAN": {"with_no_vacancy": {"distance_from_the_site_Å": 0.1, "neighbours": {"Ni": {"count": 2, "shortest_Å": 2.48, "mean_Å": 2.51}, "Ta": {"count": 9, "shortest_Å": 2.61, "mean_Å": 2.83}}, "charge_e": -1.75, "volume_Å³": 20.2, "moment_μB": 0.0}, "at_the_start": {"neighbours": {"Ni": {"count": 1, "shortest_Å": 2.59, "mean_Å": 2.59}, "Ta": {"count": 8, "shortest_Å": 2.56, "mean_Å": 2.76}}, "charge_e": -1.78, "volume_Å³": 22.4, "moment_μB": 0.0, "atoms_near": "Ta -0.12 -2.50 0.52; Ta 0.00 0.85 -2.42; Ni -0.49 1.43 2.10; Ta -2.28 -0.35 1.35; Ta 1.87 0.22 2.00; Ta 2.48 0.84 -0.94; Ta -2.01 1.99 -0.16; Ta 0.97 2.72 0.17; Ta 1.40 -1.78 -2.04; Ni 3.03 -1.57 0.21; Ta -0.23 -1.36 3.27"}, "at_the_top": {"neighbours": {"Ta": {"count": 10, "shortest_Å": 2.55, "mean_Å": 2.97}}, "charge_e": -1.66, "volume_Å³": 23.1, "moment_μB": 0.0, "atoms_near": "Ta 0.78 1.12 -2.15; Ta 0.63 -2.04 1.43; Ta -1.32 2.31 0.50; Ta -1.66 0.01 2.15; Ta 2.11 -1.48 -1.42; Ta -2.60 -0.06 -1.40; Ta 2.95 1.04 -0.22; Ta -2.09 -2.45 0.06; Ni 0.18 1.71 2.81; Ni 0.47 -3.17 -0.82; Ta -0.91 -2.00 -2.61; Ta 1.58 2.96 0.89; Ni -1.41 2.36 -2.15"}, "moving_most_across_the_top": "the guest", "at_the_end": {"neighbours": {"Ni": {"count": 1, "shortest_Å": 2.7, "mean_Å": 2.7}, "Ta": {"count": 8, "shortest_Å": 2.52, "mean_Å": 2.76}}, "charge_e": -1.77, "volume_Å³": 22.3, "moment_μB": 0.0}, "jump_Å": 1.81, "neighbours_left_behind": 4, "other_atoms_that_moved_over_1_Å": [], "band": [[0.0, 0.0], [0.2, 0.14], [0.5, 0.54], [1.1, 0.96], [1.5, 0.77], [1.7, 0.63], [1.8, 0.56]], "moved_with_spin": false, "rise_in_the_cell's_pressure_from_start_to_top_GPa": -0.28, "estimated_change_at_a_relaxed_volume_eV": {"barrier": 0.0}}}, {"hop": 2, "cell": 1, "between_sites_of": "Ni", "barrier_eV": {"r²SCAN": 2.6, "PBEsol": 2.61, "RPBE": 2.31}, "end_over_start_eV": {"r²SCAN": 1.52, "PBEsol": 1.69, "RPBE": 1.39}, "substitution_energy_eV": {"r²SCAN": -0.65, "PBEsol": -0.55, "RPBE": -0.55}, "binding_to_the_vacancy_eV": {"r²SCAN": 0.22, "PBEsol": 0.19, "RPBE": 0.22}, "activation_over_the_host's_own_atom_eV": {"r²SCAN": 0.26, "PBEsol": 0.3, "RPBE": 0.22}, "barrier_of_the_host's_own_atom_eV": {"r²SCAN": 2.12, "PBEsol": 2.13, "RPBE": 1.87}, "vacancy's_formation_energy_with_no_guest_eV": {"r²SCAN": 0.81, "PBEsol": 0.81, "RPBE": 0.8}, "log10_of_the_hop's_rate_per_s": {"100 °C": {"r²SCAN": -22.2, "PBEsol": -22.4, "RPBE": -18.4, "spread": 4.0}, "400 °C": {"r²SCAN": -6.3, "PBEsol": -6.4, "RPBE": -4.2, "spread": 2.2}}, "in_r²SCAN": {"with_no_vacancy": {"distance_from_the_site_Å": 0.2, "neighbours": {"Ni": {"count": 6, "shortest_Å": 2.47, "mean_Å": 2.61}, "Ta": {"count": 7, "shortest_Å": 2.63, "mean_Å": 2.92}}, "charge_e": -1.34, "volume_Å³": 18.9, "moment_μB": 0.0}, "at_the_start": {"neighbours": {"Ni": {"count": 5, "shortest_Å": 2.48, "mean_Å": 2.61}, "Ta": {"count": 7, "shortest_Å": 2.58, "mean_Å": 2.87}}, "charge_e": -1.49, "volume_Å³": 20.0, "moment_μB": 0.0, "atoms_near": "Ni -2.42 -0.35 0.42; Ni 1.00 -1.73 -1.60; Ta -0.95 1.37 1.97; Ni 2.48 0.23 -0.72; Ta 1.43 -1.87 1.10; Ni -1.78 1.66 -0.96; Ta 0.84 0.82 -2.46; Ni -1.63 -0.27 -2.25; Ta 1.92 1.28 1.70; Ta 0.62 2.98 -0.24; Ta -1.28 -2.61 -1.05; Ta -1.35 -2.17 1.93"}, "at_the_top": {"neighbours": {"Ni": {"count": 2, "shortest_Å": 2.62, "mean_Å": 2.65}, "Ta": {"count": 6, "shortest_Å": 2.45, "mean_Å": 2.75}}, "charge_e": -1.4, "volume_Å³": 21.1, "moment_μB": 0.0, "atoms_near": "Ta -1.59 1.86 0.12; Ta 1.45 -1.99 -0.26; Ni -2.28 -0.37 -1.24; Ta 2.02 1.68 0.41; Ni 1.89 0.59 -1.80; Ta -1.49 -2.23 0.53; Ta -0.62 -0.46 2.85; Ni 0.61 -1.23 -2.77; Ta 2.23 -0.50 2.27; Ni 0.55 -2.67 2.04; Ni 3.39 -0.53 0.04; Ta 0.29 2.15 2.78; Ta -3.16 -0.40 1.59; Ni -2.01 1.75 -2.40"}, "moving_most_across_the_top": "the guest", "at_the_end": {"neighbours": {"Ni": {"count": 2, "shortest_Å": 2.75, "mean_Å": 2.8}, "Ta": {"count": 8, "shortest_Å": 2.49, "mean_Å": 2.71}}, "charge_e": -1.86, "volume_Å³": 21.2, "moment_μB": 0.0}, "jump_Å": 2.38, "neighbours_left_behind": 7, "other_atoms_that_moved_over_1_Å": [], "band": [[0.0, 0.0], [0.1, 0.11], [0.4, 0.71], [1.0, 2.08], [1.5, 2.56], [1.9, 2.31], [2.3, 1.86], [2.4, 1.66], [2.4, 1.54]], "moved_with_spin": false, "rise_in_the_cell's_pressure_from_start_to_top_GPa": 0.94, "estimated_change_at_a_relaxed_volume_eV": {"barrier": 0.01}}}, {"hop": 3, "cell": 2, "between_sites_of": "Ta", "barrier_eV": {"r²SCAN": 0.58, "PBEsol": 0.53, "RPBE": 0.51}, "end_over_start_eV": {"r²SCAN": -0.07, "PBEsol": -0.05, "RPBE": -0.03}, "substitution_energy_eV": {"r²SCAN": -1.4, "PBEsol": -1.34, "RPBE": -1.28}, "binding_to_the_vacancy_eV": {"r²SCAN": -0.16, "PBEsol": -0.14, "RPBE": -0.12}, "activation_over_the_host's_own_atom_eV": {"r²SCAN": 0.48, "PBEsol": 0.5, "RPBE": 0.37}, "barrier_of_the_host's_own_atom_eV": {"r²SCAN": 0.25, "PBEsol": 0.17, "RPBE": 0.26}, "vacancy's_formation_energy_with_no_guest_eV": {"r²SCAN": 1.51, "PBEsol": 1.63, "RPBE": 1.46}, "log10_of_the_hop's_rate_per_s": {"100 °C": {"r²SCAN": 5.1, "PBEsol": 5.8, "RPBE": 6.0, "spread": 0.9}, "400 °C": {"r²SCAN": 8.8, "PBEsol": 9.2, "RPBE": 9.3, "spread": 0.5}}, "in_r²SCAN": {"with_no_vacancy": {"distance_from_the_site_Å": 0.3, "neighbours": {"Ni": {"count": 4, "shortest_Å": 2.53, "mean_Å": 2.72}, "Ta": {"count": 9, "shortest_Å": 2.59, "mean_Å": 2.97}}, "charge_e": -1.48, "volume_Å³": 20.4, "moment_μB": 0.0}, "at_the_start": {"neighbours": {"Ni": {"count": 4, "shortest_Å": 2.54, "mean_Å": 2.73}, "Ta": {"count": 7, "shortest_Å": 2.69, "mean_Å": 2.91}}, "charge_e": -1.29, "volume_Å³": 21.8, "moment_μB": 0.0, "atoms_near": "Ni -1.36 -2.14 -0.07; Ni -2.01 1.14 -1.29; Ta -0.32 2.66 -0.23; Ni 1.98 1.81 -0.40; Ta 2.69 -0.59 -0.31; Ta -1.51 -0.69 2.24; Ta 1.15 0.36 2.61; Ta 1.06 -2.31 1.44; Ta 0.79 -2.09 -1.92; Ni -2.42 1.48 1.05; Ta -1.92 -1.31 -2.49; Ta -3.49 -0.66 -0.25"}, "at_the_top": {"neighbours": {"Ni": {"count": 4, "shortest_Å": 2.6, "mean_Å": 2.75}, "Ta": {"count": 5, "shortest_Å": 2.64, "mean_Å": 2.87}}, "charge_e": -1.1, "volume_Å³": 21.9, "moment_μB": 0.0, "atoms_near": "Ni -2.32 1.17 -0.05; Ta 0.72 -2.33 -1.01; Ni 1.87 1.74 0.73; Ta 2.54 -0.67 0.71; Ta -0.47 2.49 1.00; Ni -1.50 -2.07 1.00; Ta -2.10 -1.38 -1.40; Ni 1.74 -0.20 -2.42; Ni -1.88 0.72 -2.55; Ni -1.21 2.77 -1.44; Ta 0.79 -2.26 2.38; Ni -0.25 -0.95 -3.34; Ni 3.22 1.01 -1.25"}, "moving_most_across_the_top": "the guest", "at_the_end": {"neighbours": {"Ni": {"count": 6, "shortest_Å": 2.57, "mean_Å": 2.69}, "Ta": {"count": 6, "shortest_Å": 2.75, "mean_Å": 2.89}}, "charge_e": -1.13, "volume_Å³": 20.7, "moment_μB": 0.0}, "jump_Å": 2.02, "neighbours_left_behind": 5, "other_atoms_that_moved_over_1_Å": [], "band": [[0.0, 0.0], [0.3, 0.09], [0.7, 0.28], [1.1, 0.48], [1.4, 0.31], [1.8, -0.05], [2.0, -0.16]], "moved_with_spin": false, "rise_in_the_cell's_pressure_from_start_to_top_GPa": -0.16, "estimated_change_at_a_relaxed_volume_eV": {"barrier": -0.01}}}, {"hop": 4, "cell": 3, "between_sites_of": "Ta", "barrier_eV": {"r²SCAN": 0.74, "PBEsol": 0.73, "RPBE": 0.7}, "end_over_start_eV": {"r²SCAN": -0.44, "PBEsol": -0.5, "RPBE": -0.37}, "substitution_energy_eV": {"r²SCAN": -1.05, "PBEsol": -1.03, "RPBE": -0.98}, "binding_to_the_vacancy_eV": {"r²SCAN": -0.36, "PBEsol": -0.39, "RPBE": -0.28}, "activation_over_the_host's_own_atom_eV": {"r²SCAN": 0.95, "PBEsol": 1.01, "RPBE": 0.81}, "barrier_of_the_host's_own_atom_eV": {"r²SCAN": 0.15, "PBEsol": 0.1, "RPBE": 0.17}, "vacancy's_formation_energy_with_no_guest_eV": {"r²SCAN": 2.99, "PBEsol": 3.07, "RPBE": 2.75}, "log10_of_the_hop's_rate_per_s": {"100 °C": {"r²SCAN": 2.9, "PBEsol": 3.0, "RPBE": 3.4, "spread": 0.5}, "400 °C": {"r²SCAN": 7.6, "PBEsol": 7.7, "RPBE": 7.9, "spread": 0.3}}, "in_r²SCAN": {"with_no_vacancy": {"distance_from_the_site_Å": 0.2, "neighbours": {"Ni": {"count": 5, "shortest_Å": 2.48, "mean_Å": 2.67}, "Ta": {"count": 7, "shortest_Å": 2.7, "mean_Å": 2.87}}, "charge_e": -1.35, "volume_Å³": 19.8, "moment_μB": 0.0}, "at_the_start": {"neighbours": {"Ni": {"count": 5, "shortest_Å": 2.49, "mean_Å": 2.64}, "Ta": {"count": 7, "shortest_Å": 2.71, "mean_Å": 2.98}}, "charge_e": -1.14, "volume_Å³": 21.1, "moment_μB": 0.0, "atoms_near": "Ni 1.31 1.59 1.41; Ni -1.44 -0.71 -1.99; Ni 0.09 -2.44 -0.86; Ta -2.67 -0.32 0.34; Ta 1.80 -1.79 0.99; Ni 0.66 2.57 -0.76; Ni 0.25 0.95 -2.60; Ta -1.19 1.99 1.62; Ta -1.78 1.98 -1.39; Ta -0.89 -2.53 1.56; Ta 0.57 -0.08 3.06; Ta 0.70 -1.37 -3.06; Ni -2.15 -0.55 2.64"}, "at_the_top": {"neighbours": {"Ni": {"count": 6, "shortest_Å": 2.49, "mean_Å": 2.69}, "Ta": {"count": 4, "shortest_Å": 2.6, "mean_Å": 3.08}}, "charge_e": -0.79, "volume_Å³": 21.9, "moment_μB": 0.0, "atoms_near": "Ni 0.13 1.73 1.78; Ni -0.92 -2.38 -0.35; Ta 0.91 -1.89 1.54; Ni -0.84 1.10 -2.24; Ni -0.44 2.71 -0.36; Ni -2.37 -0.56 -1.40; Ni 1.47 -2.24 -1.02; Ta -0.31 -1.24 -2.59; Ni 2.11 2.40 0.53; Ta 2.44 0.49 2.24; Ni 3.16 -1.22 0.58; Ta -0.44 0.01 3.44"}, "moving_most_across_the_top": "the guest", "at_the_end": {"neighbours": {"Ni": {"count": 8, "shortest_Å": 2.63, "mean_Å": 2.76}, "Ta": {"count": 6, "shortest_Å": 2.79, "mean_Å": 3.01}}, "charge_e": -1.0, "volume_Å³": 20.7, "moment_μB": 0.0}, "jump_Å": 2.69, "neighbours_left_behind": 7, "other_atoms_that_moved_over_1_Å": [], "band": [[0.0, 0.0], [0.4, 0.28], [1.1, 0.79], [1.6, 0.56], [2.2, -0.05], [2.6, -0.36], [2.7, -0.4]], "moved_with_spin": false, "rise_in_the_cell's_pressure_from_start_to_top_GPa": -0.13, "estimated_change_at_a_relaxed_volume_eV": {"barrier": -0.01}}}], "run_times": ["r²SCAN relaxations and elastic bands in our DFT code, for a hop into a vacancy, 7 runs (99 atoms): 31 to 48 s each on one H100.", "searches for lower electronic states, and single points in r²SCAN, PBEsol and RPBE, in our DFT code, 7 runs (99 to 100 atoms): 2,131 to 11,028 s each on 16 vCPUs (AMD EPYC).", "a search for paths on the learned potential PET-MAD-S 1.6, 4 runs (99 atoms): 354 to 496 s each on 4 vCPUs (AMD EPYC).", "searches for lower electronic states, and single points in r²SCAN, PBEsol and RPBE, in our DFT code, 8 runs (99 to 100 atoms): 62 to 222 s each on one H100.", "r²SCAN relaxations in our DFT code, of a guest on the host's site, 4 runs (100 atoms): 310 to 373 s each on 8 vCPUs (AMD EPYC 9755).", "r²SCAN relaxations and elastic bands in our DFT code, for a hop into a vacancy (99 atoms): 27 s on one H200.", "r²SCAN relaxation of an element's crystal in our DFT code, 3 runs (1 atoms): 10 to 21 s each on 8 vCPUs (AMD EPYC).", "PBEsol relaxation of an element's crystal in our DFT code, 3 runs (1 atoms): 7 to 16 s each on 8 vCPUs (AMD EPYC, Intel Xeon).", "RPBE relaxation of an element's crystal in our DFT code, 3 runs (1 atoms): 7 to 20 s each on 8 vCPUs (AMD EPYC)."]}